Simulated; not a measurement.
{"formula": "WSeS", "space_group": "P-6m2", "property": "point defect", "of": {"defect": "S on Se's site"}, "method": {"name": "DD-RSH-CAM supercell at one k-point, with the atoms held where r²SCAN+rVV10 left them after a search in PBEsol, and corrected for its size", "program": "VASP 6.6.1, with our DFT code for the band gap and the permittivities, and pydefect 0.10.1 for the correction", "known_error": "This sort of defect wasn't checked systematically, but donors' levels deeper than 0.1 eV were 0.4 eV from measured ones on average, and anion vacancies' 0.2 eV."}, "notes": ["Charges from +2 to −2 were calculated, in a supercell of 54 atoms whose images lie 9.7 Å apart. There, at one mean-value k-point, away from Γ, VASP relaxed 15 defect structures with PBEsol, and then, with r²SCAN+rVV10, the best at each charge that the defect held. A relaxation stops, often at its first step in the second functional, once it is predicted to gain under 4 meV more in the first or 8 meV in the second, and that gain is counted. One that runs out of steps may have up to 50 meV left. The size correction (after Kumagai and Oba) uses a static permittivity of 6.0 to 14.1 by axis.", "An electron that might trap itself beside it wasn't sought. Only the nearest neighbours are listed, so longer bonds may be left out.", "The remaining notes are on the crystal's structure and ground state.", "With spin–orbit coupling a gap in r²SCAN+rVV10 is usually too narrow, so it needn't be nearer the real one than the gap without."], "caution": "The crystal's structure or ground state is in some doubt; see the notes after the results.", "values": {"host_band_gap_eV": 1.25, "stable_charges": [0], "transition_levels": []}, "structure": {"cell": {"a": 3.232, "c": 12.826}, "sites": [["W", "1a", 0, 0, 0], ["W", "1d", "1/3", "2/3", 0.5], ["Se", "2g", 0, 0, 0.3682], ["S", "2h", "1/3", "2/3", 0.1203]], "relaxed_in": "r²SCAN+rVV10", "starting_structure": "a calculated one from the Alexandria database"}, "ground_state": {"method": "r²SCAN+rVV10", "program": "our DFT code", "energy_above_hull_meV_per_atom": 13, "magnetic_order": "none"}, "notes_on_the_results": {"notes": ["VASP then ran DD-RSH-CAM on one of the defect's structures and on the perfect cell, with the atoms held. Those are the states that were stable in r²SCAN or might become so, and the hybrid hasn't tested any other charge. The valence-band top is the perfect cell's highest level, moved by r²SCAN's step from its k-point to the true top, and the gap of 1.2 eV is DD-RSH-CAM's by our DFT code. These values leave out spin–orbit coupling, which narrows the ground state's gap by 0.11 eV. DD-RSH-CAM's share of exact exchange falls from 100% at short range to 9% at long range, which is the inverse of the crystal's electronic permittivity, and is half way between at 0.4 Å. Where a band edge is made of d levels whose shell isn't full, DD-RSH-CAM's gap can be far too wide: by 1 to 3 eV in the monoxides from MnO to NiO (Liu et al., 2020, J. Phys.: Condens. Matter 32, 015502). In our tests it is 0.7 eV too wide in TiO₂, whose shell is empty, and in LiCoO₂, whose cobalt has no moment, it is 6.5 eV where HSE06 gives 4.2.", "The defect is neutral at every Fermi level, with no level found in the gap. No positive state was found to be stable in the gap. No negative state was found to be stable in the gap.", "Counting from the valence-band top, the study from r²SCAN+rVV10's energies, in HSE06's gap of 1.2 eV, has no level in the gap.", "At a charge of 0, it has 3 W at 2.39 Å, where Se had 3 W at 2.52 Å.", "The remaining notes are on the crystal's structure and ground state.", "The crystal's relaxation began in space group P3m1 with 6 atoms in the primitive cell, and ended within 0.03 Å of the higher symmetry of space group P-6m2.", "At its size, the gap in r²SCAN+rVV10 is typically 20 to 40% too narrow, by our tests, and can be under half the real one."]}, "run_times": {"this_property": ["Our DFT code, r²SCAN DFPT permittivity and Born charges with their ground state (6 atoms, 300 k-points, further k-points of its own for the field's response): 14 s on 16 vCPUs (AMD EPYC).", "Our DFT code, RPA@r²SCAN dielectric matrix at one q-point with its ground state (6 atoms, 9 k-points, 1,041 empty bands, 150 eV screening cutoff): 14 s on 16 vCPUs (AMD EPYC).", "Our DFT code, DD-RSH-CAM single point, 2 runs (6 atoms, 243 k-points): 35 to 55 s each on 16 vCPUs (AMD EPYC).", "Our DFT code, DD-RSH-CAM's screened stand-in single point with band energies (6 atoms, 243 k-points, bands at 1 k-point): 45 s on 16 vCPUs (AMD EPYC).", "Our DFT code, r²SCAN single point, 2 runs (6 atoms): 5 s (98 k-points) and 6 s (432 k-points) on 4 vCPUs (AMD EPYC).", "Our DFT code, r²SCAN single point with band energies, 3 runs (6 atoms): from 6 s (243 k-points, bands at 4 k-points) to 14 s (300 k-points, bands at 124 k-points) on 4 vCPUs (AMD EPYC), summing to 28 s.", "Our DFT code, HSE06 single point with band energies (6 atoms, 243 k-points, bands at 1 k-point): 45 s on 16 vCPUs (AMD EPYC).", "Our DFT code, HSE06 single point (6 atoms, 243 k-points): 25 s on 16 vCPUs (AMD EPYC).", "Our DFT code, r²SCAN DFPT Γ-point phonons, permittivity and Born charges with their ground state (6 atoms, 300 k-points, further k-points of its own for the field's response): 20 s on 16 vCPUs (AMD EPYC).", "pydefect, finite-size charge corrections, 12 runs: 2 to 3 s each on 4 vCPUs (Intel Xeon), summing to 27 s.", "Its runs, timed or not, include those on the perfect crystal, and the semilocal search for the defect's structures."]}}